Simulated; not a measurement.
{"material": "Cmcm TiSi₂(021) on Pnma Ru₂Si(010)", "family": "joints between two conductors", "design": {"substrate": "Ru2Si", "film": "TiSi2 Cmcm", "fit": 1}, "method": "One abrupt interface between two stoichiometric slabs in vacuum, at 0 K, with the film strained to the substrate. Indices are on the axes of each space group's standard setting. Each crystal was relaxed beforehand in r²SCAN+rVV10 in VASP. The learned potential PET-MAD ranked its faces and endings, and with D3 chose the arrangement, and but for magnetic metals and some other magnets set the film's thinning and inner displacements and each slab's far face, which DFT holds as they are. r²SCAN+rVV10 in our DFT code (PAW, 480 eV, dipole correction) relaxed up to 6 Å on each side of the interface, and the same atoms of each slab alone, for up to three pairs of endings. The values are those of the pair with the highest work of separation less the cost of its two cuts, which is the potential's less what the bare slabs gain in DFT.", "check_against_measurements": {"summary": "The works were compared with published values for 30 pairs. The 6 pairs of solid elements, whose values rest on estimated surface energies, were 0.27 J/m² off (root mean square), but the 24 of a metal on a carbide, nitride or boride, mostly measured as liquid drops and then raised by 28% (the median by which the solid metals' calculated surface energies exceed their liquids' measured surface tensions), were 1.3 J/m² too high on average, and their differences hardly beat predicting none (1.15 against 1.26 J/m²). The work functions of 41 faces, nearly all of elements, were 0.31 eV off, and 0.11 eV too low on average. Works between other compounds, and the distance, are unchecked. About a fifth of the library was added after this comparison: most of its magnets, ordered alloys and semimetals, every crystal of over 24 atoms, and those with Pr, Nd or a noble gas.", "properties": {"work of separation": {"bar": "missed, with an error in a change of 1.18 J/m², against a bar of 0.45 and 1.44 for predicting no change", "least_change_taken_as_resolved": "1.45 J/m²"}, "contact potential": {"bar": "missed, with an error in a change of 0.41 eV, against a bar of 0.30 and 0.82 for predicting no change", "least_change_taken_as_resolved": "0.45 eV"}}}, "warnings": ["Nothing tests whether the two crystals would react, or whether this interface could be grown. Other faces, endings or oxygen contents can give very different values."], "substrate": {"formula": "Ru2Si", "space_group": "Pnma", "lattice_lengths_A": [5.26, 4.004, 7.383], "face": "(010)", "cells_in_the_ending": 1, "outer_planes_before_relaxing": "Ru₄Si₂, Ru₄Si₂ at 2.0 Å", "bare_work_function_eV": 4.89}, "film": {"formula": "TiSi2", "space_group": "Cmcm", "lattice_lengths_A": [3.522, 13.501, 3.563], "face": "(021)", "cells_in_the_ending": 1, "outer_planes_before_relaxing": "Si, Si at 0.4 Å, Ti₂ at 1.2 Å, Si at 1.9 Å", "note": "The lattice lengths are the unstrained crystal's, and the bare levels the strained film's.", "bare_work_function_eV": 4.82}, "fit": "3 cells of TiSi₂(021) on 2 of Ru₂Si(010), with [3-12] along [10-1], in 77.7 Å² and 144 atoms; the film is strained by −0.4% and −3.3% in the plane and +0.8% along its normal", "values": {"work_of_separation_J_per_m2": 3.86, "shortest_distance_across_A": 2.24, "contact_potential_eV": -0.07}, "standard_errors": {}, "definitions": {"work_of_separation_J_per_m2": "The energy to part the interface into two relaxed slabs, with the film still strained.", "shortest_distance_across_A": "The shortest distance between an atom of the substrate and one of the film.", "contact_potential_eV": "The film's work function less the substrate's, on the bare faces that join."}, "search": ["the learned potential PET-MAD, with D3's dispersion, relaxed 32 placings, and has a work of separation of 4.37 J/m² for this one", "Ru₂Si ends, before relaxing and in one cell of its face, in Ru₄Si₂, Ru₄Si₂ at 2.0 Å", "TiSi₂ ends, before relaxing and in one cell of its face, in Si, Si at 0.4 Å, Ti₂ at 1.2 Å, Si at 1.9 Å"], "other_endings": [], "bonding": "shortest distance across 2.24 Å (Si–Ru, the film's atom first); contacts within 1.17 times their covalent radii and 0.7 Å of both atoms' shortest: Si–Ru 19.3 per nm² at 2.24–2.94 Å, Si–Si 3.9 per nm² at 2.35–2.46 Å, Ti–Ru 5.1 per nm² at 2.64–3.10 Å, Ti–Si 3.9 per nm² at 2.88–3.05 Å", "structure": {"cell_A": [[5.26, 7.383, 0.0], [-5.26, 7.383, 0.0], [0.0, 0.0, 38.4]], "symbols": "Ru Ru Ru Ru Si Si Ru Ru Ru Ru Si Si Ru Ru Ru Ru Si Si Ru Ru Ru Ru Si Si Ru Ru Ru Ru Si Si Ru Ru Ru Ru Si Si Ru Ru Ru Ru Si Si Ru Ru Ru Ru Si Si Ru Ru Ru Ru Si Si Ru Ru Ru Ru Si Si Ru Ru Ru Ru Si Si Ru Ru Ru Ru Si Si Si Si Ti Ti Si Si Si Si Ti Ti Si Si Si Si Ti Ti Si Si Si Si Ti Ti Si Si Si Si Ti Ti Si Si Si Si Ti Ti Si Si Si Si Ti Ti Si Si Si Si Ti Ti Si Si Si Si Ti Ti Si Si Si Si Ti Ti Si Si Si Si Ti Ti Si Si Si Si Ti Ti Si Si", "substrate_atoms": 72, "positions_from_the_learned_potential_A": [[0.08, 5.8, 7.62], [2.71, 5.28, 7.62], [0.93, 3.07, 7.52], [-1.7, 8.0, 7.52], [-4.23, 8.01, 7.54], [-1.6, 10.45, 7.54], [-0.08, 8.97, 9.58], [-2.71, 9.49, 9.58], [-0.86, 11.59, 9.5], [1.77, 6.87, 9.5], [4.19, 6.74, 9.49], [1.56, 4.34, 9.49], [0.1, 5.84, 11.51], [2.73, 5.24, 11.51], [0.86, 3.22, 11.53], [-1.77, 7.85, 11.53], [-4.19, 8.12, 11.52], [-1.56, 10.34, 11.52], [-0.11, 8.94, 13.51], [-2.71, 9.53, 13.5], [-0.83, 11.53, 13.5], [1.72, 6.93, 13.5], [4.16, 6.64, 13.49], [1.52, 4.43, 13.47], [0.1, 5.81, 15.54], [2.75, 5.29, 15.29], [0.93, 3.15, 15.51], [-1.78, 7.95, 15.59], [-4.19, 8.07, 15.52], [-1.58, 10.38, 15.59], [-0.02, 8.82, 17.61], [-2.68, 9.54, 17.82], [-1.09, 11.94, 17.47], [1.95, 6.71, 17.52], [4.32, 6.86, 17.43], [1.69, 4.42, 17.28], [0.08, 13.18, 7.62], [-2.55, 5.28, 7.62], [0.93, 10.45, 7.52], [3.56, 8.0, 7.52], [1.03, 8.01, 7.54], [-1.6, 3.07, 7.54], [-0.08, 1.59, 9.58], [2.55, 9.49, 9.58], [-0.86, 4.21, 9.5], [-3.49, 6.87, 9.5], [-1.07, 6.74, 9.49], [1.56, 11.72, 9.49], [0.1, 13.22, 11.51], [-2.53, 5.24, 11.51], [0.86, 10.61, 11.53], [3.49, 7.85, 11.53], [1.08, 8.12, 11.52], [-1.56, 2.96, 11.52], [-0.09, 1.54, 13.5], [2.54, 9.54, 13.52], [-0.88, 4.18, 13.55], [-3.44, 6.9, 13.51], [-1.04, 6.67, 13.57], [1.59, 11.81, 13.55], [0.11, 13.21, 15.4], [-2.53, 5.23, 15.57], [0.85, 10.53, 15.52], [3.49, 7.93, 15.48], [1.09, 8.05, 15.56], [-1.51, 3.0, 15.6], [-0.08, 1.6, 17.52], [2.54, 9.5, 17.65], [-0.78, 4.24, 17.67], [-3.59, 6.83, 17.49], [-1.11, 6.65, 17.47], [1.31, 11.82, 17.4], [-4.4, 6.29, 30.88], [0.86, 2.2, 30.52], [-2.65, 4.7, 29.84], [-2.65, 7.8, 29.56], [-2.65, 10.32, 28.99], [0.86, 13.4, 28.55], [-4.41, 8.23, 27.76], [-2.65, 3.79, 27.36], [-2.65, 6.29, 26.69], [-2.65, 9.46, 26.41], [0.86, 11.96, 25.79], [-4.4, 7.59, 25.43], [0.86, 2.38, 24.58], [-2.65, 5.4, 24.22], [-2.66, 7.89, 23.58], [2.61, 3.66, 23.3], [0.84, 13.55, 22.6], [0.79, 1.77, 22.29], [-2.65, 4.03, 21.48], [-2.68, 7.0, 21.06], [-2.67, 9.53, 20.7], [0.8, 12.67, 20.09], [-4.32, 7.93, 19.43], [0.85, 3.22, 19.14], [-0.9, 6.29, 30.88], [-0.9, 9.59, 30.52], [0.86, 4.7, 29.84], [0.86, 7.8, 29.56], [0.86, 10.32, 28.99], [-0.9, 6.02, 28.55], [-0.9, 8.23, 27.76], [0.86, 3.79, 27.36], [0.86, 6.29, 26.69], [0.86, 9.46, 26.41], [-0.9, 4.58, 25.79], [-0.9, 7.59, 25.43], [-0.9, 9.77, 24.58], [0.87, 5.39, 24.21], [0.89, 7.88, 23.58], [0.86, 11.06, 23.3], [-0.89, 6.19, 22.63], [-0.85, 9.13, 22.31], [0.85, 3.98, 21.4], [0.89, 6.98, 21.03], [0.94, 9.51, 20.53], [-0.86, 5.32, 20.14], [-0.95, 7.91, 19.58], [-0.85, 10.51, 19.16], [2.61, 6.29, 30.88], [2.61, 9.59, 30.52], [-0.9, 12.08, 29.84], [4.36, 7.8, 29.56], [-0.89, 2.94, 28.99], [2.61, 6.02, 28.55], [2.61, 8.23, 27.76], [-0.89, 11.18, 27.36], [4.36, 6.29, 26.69], [-0.9, 2.08, 26.41], [2.61, 4.58, 25.79], [2.61, 7.59, 25.43], [2.61, 9.77, 24.58], [-0.9, 12.77, 24.21], [4.35, 7.87, 23.56], [-0.89, 3.68, 23.3], [2.63, 6.15, 22.57], [2.63, 9.18, 22.28], [-0.88, 11.33, 21.41], [4.36, 7.0, 20.96], [-0.97, 2.14, 20.45], [2.67, 5.19, 20.01], [2.57, 7.82, 19.48], [-2.62, 3.78, 19.21]], "relaxed_positions_A": [[0.08, 5.8, 7.62], [2.71, 5.28, 7.62], [0.93, 3.07, 7.52], [-1.7, 8.0, 7.52], [-4.23, 8.01, 7.54], [-1.6, 10.45, 7.54], [-0.08, 8.97, 9.58], [-2.71, 9.49, 9.58], [-0.86, 11.59, 9.5], [1.77, 6.87, 9.5], [4.19, 6.74, 9.49], [1.56, 4.34, 9.49], [0.1, 5.84, 11.51], [2.73, 5.24, 11.51], [0.86, 3.22, 11.53], [-1.77, 7.85, 11.53], [-4.19, 8.12, 11.52], [-1.56, 10.34, 11.52], [-0.08, 8.97, 13.51], [-2.69, 9.5, 13.52], [-0.85, 11.54, 13.51], [1.73, 6.92, 13.49], [4.19, 6.69, 13.5], [1.56, 4.39, 13.47], [0.09, 5.82, 15.54], [2.73, 5.29, 15.31], [0.91, 3.14, 15.5], [-1.76, 7.95, 15.6], [-4.22, 8.07, 15.5], [-1.58, 10.39, 15.6], [0.01, 8.81, 17.63], [-2.66, 9.51, 17.83], [-1.11, 11.96, 17.5], [1.92, 6.68, 17.55], [4.31, 6.87, 17.45], [1.72, 4.38, 17.27], [0.08, 13.18, 7.62], [-2.55, 5.28, 7.62], [0.93, 10.45, 7.52], [3.56, 8.0, 7.52], [1.03, 8.01, 7.54], [-1.6, 3.07, 7.54], [-0.08, 1.59, 9.58], [2.55, 9.49, 9.58], [-0.86, 4.21, 9.5], [-3.49, 6.87, 9.5], [-1.07, 6.74, 9.49], [1.56, 11.72, 9.49], [0.1, 13.22, 11.51], [-2.53, 5.24, 11.51], [0.86, 10.61, 11.53], [3.49, 7.85, 11.53], [1.08, 8.12, 11.52], [-1.56, 2.96, 11.52], [-0.07, 1.56, 13.49], [2.56, 9.53, 13.51], [-0.87, 4.19, 13.55], [-3.44, 6.88, 13.52], [-1.01, 6.69, 13.56], [1.59, 11.79, 13.56], [0.07, 13.2, 15.41], [-2.53, 5.24, 15.58], [0.86, 10.51, 15.54], [3.49, 7.96, 15.51], [1.09, 8.04, 15.55], [-1.52, 3.04, 15.6], [-0.1, 1.62, 17.55], [2.54, 9.54, 17.66], [-0.7, 4.29, 17.75], [-3.57, 6.88, 17.46], [-1.11, 6.65, 17.52], [1.28, 11.88, 17.4], [-4.39, 6.27, 30.97], [0.87, 2.19, 30.61], [-2.63, 4.68, 29.93], [-2.63, 7.79, 29.65], [-2.63, 10.31, 29.08], [0.87, 13.39, 28.65], [-4.39, 8.22, 27.85], [-2.63, 3.78, 27.46], [-2.63, 6.28, 26.78], [-2.63, 9.45, 26.5], [0.87, 11.95, 25.88], [-4.39, 7.57, 25.52], [0.87, 2.37, 24.67], [-2.64, 5.4, 24.28], [-2.64, 7.9, 23.65], [2.63, 3.68, 23.36], [0.85, 13.57, 22.66], [0.81, 1.81, 22.36], [-2.64, 4.05, 21.52], [-2.67, 7.04, 21.09], [-2.64, 9.54, 20.75], [0.81, 12.68, 20.12], [-4.28, 7.93, 19.43], [0.9, 3.19, 19.17], [-0.88, 6.27, 30.97], [-0.88, 9.58, 30.61], [0.87, 4.68, 29.93], [0.87, 7.79, 29.65], [0.87, 10.31, 29.08], [-0.88, 6.01, 28.65], [-0.88, 8.22, 27.85], [0.88, 3.78, 27.46], [0.87, 6.28, 26.78], [0.87, 9.45, 26.5], [-0.88, 4.57, 25.88], [-0.88, 7.57, 25.52], [-0.88, 9.76, 24.67], [0.88, 5.4, 24.28], [0.9, 7.89, 23.65], [0.87, 11.07, 23.36], [-0.88, 6.2, 22.68], [-0.84, 9.17, 22.38], [0.88, 4.02, 21.45], [0.9, 7.03, 21.06], [0.95, 9.55, 20.58], [-0.85, 5.35, 20.17], [-0.94, 7.94, 19.61], [-0.85, 10.52, 19.2], [2.62, 6.27, 30.97], [2.63, 9.58, 30.61], [-0.88, 12.07, 29.93], [4.38, 7.79, 29.65], [-0.88, 2.93, 29.08], [2.63, 6.01, 28.65], [2.62, 8.22, 27.85], [-0.88, 11.16, 27.46], [4.38, 6.28, 26.78], [-0.88, 2.06, 26.5], [2.63, 4.57, 25.88], [2.63, 7.57, 25.52], [2.63, 9.76, 24.67], [-0.88, 12.78, 24.27], [4.36, 7.89, 23.64], [-0.87, 3.69, 23.35], [2.64, 6.17, 22.64], [2.65, 9.21, 22.36], [-0.87, 11.35, 21.45], [4.36, 7.03, 20.97], [-0.96, 2.16, 20.48], [2.7, 5.22, 20.04], [2.56, 7.85, 19.46], [-2.64, 3.81, 19.21]], "largest_force_eV_per_A": 0.053}, "run_times": ["structure search with the learned potential PET-MAD and D3 (144 atoms): 220 s on 16 vCPUs (AMD EPYC).", "r²SCAN+rVV10 relaxation of a slab in our DFT code, 3 runs (72 to 144 atoms): 72 to 206 s each on 16 vCPUs (Intel Xeon).", "r²SCAN+rVV10 single point of a slab in our DFT code, 3 runs (72 to 144 atoms): 33 to 197 s each on 16 vCPUs (AMD EPYC, Intel Xeon)."]}